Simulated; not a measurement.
{"formula": "V4Ir5Ga", "space_group": "P4/mmm", "property": "magnetic ground state among collinear orders", "method": {"name": "r²SCAN", "program": "dft", "known_error": "On metals of V to Ni other than oxides and halides in our tests, it told rightly whether a magnet has a net moment or is an antiferromagnet in 82 of 96, made strong magnets' net moments 14% too large on average, and gave moments to 13 of 22 that have no magnetic order. Its competing phases and elements may have used any of our builds. Put on one zero, their energies agreed within 0.13 meV per atom in nine of ten, but about one magnetic run in fifty ended in another state."}, "notes": ["The moments are spins alone, and a site's is that within a sphere whose radius is about 0.4 of its atom's shortest bond.", "A label such as V1 counts that element's sites, in the structure's order.", "The values with spin–orbit coupling rest on a further run, with no atom moved and the spins started along c. All the others leave it out.", "Plain r²SCAN's moments in the antiferromagnetic metals that we tested were about right where the measured ones are large, but 1 to 2 μB too high where those are about 2 μB or less. Plain r²SCAN also gives moments, small or large, to many metals that have no magnetic order."], "caution": "Some of these results are doubtful; see the notes after them.", "structure": {"cell": {"a": 2.78, "c": 17.817}, "sites": [["V", "2g", 0, 0, 0.1008], ["V", "2g", 0, 0, 0.3029], ["Ir", "1c", 0.5, 0.5, 0], ["Ir", "2h", 0.5, 0.5, 0.2008], ["Ir", "2h", 0.5, 0.5, 0.4005], ["Ga", "1b", 0, 0, 0.5]], "relaxed_in": "r²SCAN", "starting_structure": "a calculated one from the Alexandria database"}, "values": {"magnetic_order": "antiferromagnetic", "kind_of_order_is_decided_in_this_method": true, "net_moment_μB_per_formula_unit": 0.0, "site_moments_μB": {"V1": [0.74, -0.74], "V2": [0.68, -0.68]}, "with_spin_orbit": {"sizes_of_spin_moments_μB": {"V": 0.7}}, "without_it_on_the_same_k_points": {"sizes_of_spin_moments_μB": {"V": 0.71}}, "list_of_orders": [{"order": "the ground state's order (spins opposed in half of the V1–V1 pairs at 2.79 Å, none at 3.58 Å, none of the V1–V2 pairs at 3.59 Å and none of the V2–V2 pairs at 7.00 Å)", "energy_meV_per_magnetic_atom": -7.9}, {"order": "spins opposed in none of the V1–V1 pairs at 2.79 Å, none at 3.58 Å, none of the V1–V2 pairs at 3.59 Å and all of the V2–V2 pairs at 7.00 Å", "energy_meV_per_magnetic_atom": -1.3}, {"order": "spins opposed in none of the V1–V1 pairs at 2.79 Å, all at 3.58 Å, none of the V1–V2 pairs at 3.59 Å and all of the V2–V2 pairs at 7.00 Å", "energy_meV_per_magnetic_atom": -1.1}, {"order": "parallel spins", "energy_meV_per_magnetic_atom": 0}]}, "ground_state": {"method": "r²SCAN", "program": "dft", "energy_above_hull_meV_per_atom": 31}, "notes_on_the_results": {"notes": ["By their coarse meshes of k-points, the list's energies can be several meV off.", "Spins are opposed in half of the V1–V1 pairs at 2.78 Å and in half of the V2–V2 pairs at 2.78 Å. The spins form (110) layers 2.0 Å apart, two up and two down.", "This is the lowest state found from 28 collinear starts. The list's distances and energies, per V, are from rougher runs with fewer k-points, on the structure relaxed from parallel spins. With the two compared states relaxed and with the full k-points, this state lies 10.6 meV per V below parallel spins. The list leaves out further states, from −0.5 up.", "In its magnetic order, a distortion shifts atoms by up to 0.02 Å, which is averaged out in the structure that is given."]}}